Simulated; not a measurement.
{"formula": "SnS2", "space_group": "P-3m1", "property": "the optical frequencies, with the atoms that move in each", "method": {"name": "lattice dynamics at Γ, starting from the crystal as relaxed in HSEsol", "program": "our DFT code", "run_in": "HSEsol", "as_run": ["Our DFT code calculated the vibrations at Γ by perturbation theory in HSEsol, for the relaxed crystal."], "in_general": "The harmonic frequencies at the zone centre of the primitive cell are calculated in the ground state's own method and magnetic order, for a metal or an insulator. They leave out the longitudinal shift, anharmonicity and the rest of the zone, so they can't show that a crystal is stable. Against 15 or more crystals' measurements, r²SCAN's and HSE06's highest frequency was typically 2 or 3% off, more if soft. Our DFT code gives the force constants, or VASP the forces on displaced atoms, from which our own scripts take them. The scripts impose the crystal's symmetry and the acoustic sum rule, and find the modes."}, "notes": ["Our DFT code calculated the vibrations at Γ by perturbation theory in HSEsol, for the relaxed crystal."], "structure": {"cell": {"a": 3.634, "c": 6.216}, "sites": [["Sn", "1a", 0, 0, 0], ["S", "2d", "1/3", "2/3", 0.2324]], "relaxed_in": "HSEsol", "starting_structure": "a measured one from the Crystallography Open Database"}, "values": {"lowest_optical_vibration_at_Γ_in_cm⁻¹": 207, "highest_vibration_at_Γ_without_the_longitudinal_shift_in_cm⁻¹": 357}, "notes_on_the_results": {"notes": ["Optical vibrations at Γ in cm⁻¹, each with the element that has the largest share of its kinetic energy: 207 (×2, 100% S), 215 (×2, 65% S), 323 (100% S), 357 (65% S). In a polar crystal these are the transverse frequencies.", "Each element's frequency in cm⁻¹, if one of its atoms moved in every primitive cell, all in step, with the other atoms held, as a root mean square over sites and directions: Sn 160 and S 236. That leaves out the forces between an atom and its own copies, the nearest 3.6 Å away, so an atom that moved alone could be far faster. The root mean square of all the frequencies at Γ, with the three acoustic ones as zero, is 214 cm⁻¹."]}, "run_times": {"this_calculation": ["Our DFT code, HSEsol DFPT Γ-point phonons with their ground state (3 atoms, 243 k-points): 1.8 min on 16 vCPUs (Intel Xeon)."]}}